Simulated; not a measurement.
{"formula": "Sc2HfIr3Ge3", "space_group": "Amm2", "property": "Bader charges", "method": {"name": "r²SCAN, with Bader's analysis of the density", "program": "our DFT code", "known_error": "In our tests on over 100 crystals, our DFT code's and VASP's mean charges of an element differed by 0.01 e in the median, and by about 0.3 e at most, in perchlorates, where our DFT code's match a calculation with all the electrons."}, "notes": ["Sites are numbered by element in the order of the structure's list, and are given only where an element's atoms differ by 0.05 e or more.", "A Bader charge is not an oxidation state: in a salt it's usually smaller, and in an alloy it also counts how the atoms share the space.", "Our own script averages the atoms' charges, and gives any maximum of the density on a bond between two like atoms of a non-metal or metalloid to those atoms.", "Electrons between the atoms, as in an electride, count as an atom's unless the density has a maximum there.", "The values leave out spin–orbit coupling."], "structure": {"cell": {"a": 3.92, "b": 11.423, "c": 6.587}, "sites": [["Sc", "4d", 0, 0.2122, 0], ["Hf", "2a", 0, 0, 0.3632], ["Ir", "2b", 0.5, 0, 0.0356], ["Ir", "4e", 0.5, 0.1213, 0.6631], ["Ge", "2a", 0, 0, 0.7911], ["Ge", "4e", 0.5, 0.1685, 0.2873]], "relaxed_in": "r²SCAN", "starting_structure": "a calculated one from the Open Quantum Materials Database"}, "values": {"mean_charges_e": {"Sc": 1.61, "Hf": 1.73, "Ir": -1.2, "Ge": -0.45}, "charges_of_unlike_sites_e": {"Ge1": 0.13, "Ge2": -0.75}, "mean_basin_volumes_Å3": {"Sc": 10.4, "Hf": 13.5, "Ir": 21.3, "Ge": 16.5}}, "ground_state": {"method": "r²SCAN", "program": "our DFT code", "energy_above_hull_meV_per_atom": 0, "magnetic_order": "none"}, "run_times": {"this_property": ["Our DFT code, r²SCAN single point with Bader charges (9 atoms, 648 k-points): 56 s on 4 vCPUs (AMD EPYC)."]}}